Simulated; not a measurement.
{"formula": "AgCuAl2Te4", "space_group": "I-42m", "property": "lattice thermal conductivity", "of": {"temperature_K": 300}, "method": {"name": "the phonons' Boltzmann equation with three-phonon, four-phonon and isotope scattering, and wave-like tunnelling between branches, on forces from r²SCAN+rVV10", "program": "The DFT code, phono3py 4.13 and FourPhonon 1.3, with our own scripts for the force constants", "known_error": "In our test of r²SCAN near 300 K on 44 crystals that are bonded in three dimensions, it lay typically 13% above single crystals' measured values and 50% above polycrystals', and one in ten was off by a factor of 2."}, "notes": ["Ag and Cu are ordered here on sites with like surroundings, over which a real sample may mix them at random. The conductivity is the ordered model's. Scattering by disorder is left out, so the disordered alloy's may be several times lower, above all where it mixes unlike masses.", "The conductivity is a mean over directions, for the perfect lattice as it is at 0 K, whether or not that survives to this temperature.", "The force constants were fitted to the forces in 140 randomly displaced supercells, with Born charges found by perturbation theory with r²SCAN.", "The strongest bonds set the cubic forces' share, which says little of a loosely held atom.", "The carriers' medians are weighted by the heat that each mode carries, and that of the free path needn't be the product of the other two. These medians follow whichever modes still carry the heat, so more scattering can raise them.", "Branches are counted from the lowest at each wavevector.", "The phonons' mesh has 1,210 wavevectors, and a listed mode's share of the heat is that of all its equivalent wavevectors together. The modes nearest Γ also stand for the longer waves that the mesh misses, so their shares, and those of the lowest frequencies, depend on the mesh. The four-phonon rates are sampled at random, so the lifetime and share of a mode that is scattered mostly that way can be far off.", "Tunnelling between branches is in the conductivity, and is left out of the shares of the heat and of the medians.", "The grains' walls are taken to scatter every phonon. The values by axis within one grain have the bulk crystal's tunnelling.", "Wavevectors q are in the reciprocal axes of the conventional cell.", "The values leave out spin–orbit coupling.", "The remaining notes are on the crystal's structure and ground state.", "r²SCAN+rVV10 puts Cu's and Ag's filled d levels too high, so such a compound's gap is typically 0.6 to 1.1 eV too narrow, and can close.", "With spin–orbit coupling a gap in r²SCAN+rVV10 is usually too narrow, so it needn't be nearer the real one than the gap without."], "values": {"conductivity_W_per_m_K": 3.9, "conductivity_by_axis_W_per_m_K": {"a": 4.2, "b": 4.2, "c": 3.0}, "isotopically_pure_conductivity_W_per_m_K": 3.9, "conductivity_in_100_nm_grains_W_per_m_K": 2.2, "conductivity_by_axis_within_one_100_nm_grain_W_per_m_K": {"a": 2.5, "b": 2.5, "c": 1.5}, "frequency_below_which_heat_is_carried_in_100_nm_grains_cm-1": {"50%": 54, "90%": 119}, "percent_of_heat_by_the_lowest_three_branches_in_100_nm_grains": 45, "lattice_thermal_diffusivity_mm2_per_s": 2.8, "isochoric_heat_capacity_MJ_per_m3_K": 1.37, "heat_carriers": {"median_free_path_nm": 66, "median_speed_km_per_s": 1.7, "median_lifetime_ps": 34, "percent_of_heat_capacity_that_carries_half_the_heat": 0.86}, "frequency_below_which_heat_is_carried_cm-1": {"50%": 29, "90%": 95}, "percent_of_heat_by_frequency_cm-1": {"0 to 20": 34, "20 to 40": 29, "40 to 60": 11, "60 to 80": 11, "80 to 100": 6, "100 to 120": 3, "120 to 140": 1, "over 140": 4}, "percent_of_heat_by_branch": {"1": 25, "2": 24, "3": 16, "4": 3, "5": 4, "6": 4, "7 to 24": 23}, "modes_that_carry_the_most_heat": [{"branch": 3, "at": "q = (1/11, 0, 0)", "equivalent_wavevectors": 4, "frequency_cm-1": 18, "speed_km_per_s": 3.6, "lifetime_ps": 120, "percent_of_heat": 4.5}, {"branch": 1, "at": "q = (1/11, 0, 1/5)", "equivalent_wavevectors": 8, "frequency_cm-1": 11, "speed_km_per_s": 1.5, "lifetime_ps": 330, "percent_of_heat": 3.9}, {"branch": 1, "at": "q = (1/11, 0, 0)", "equivalent_wavevectors": 4, "frequency_cm-1": 11, "speed_km_per_s": 2.2, "lifetime_ps": 240, "percent_of_heat": 3.4}, {"branch": 2, "at": "q = (1/11, 0, 0)", "equivalent_wavevectors": 4, "frequency_cm-1": 12, "speed_km_per_s": 2.1, "lifetime_ps": 260, "percent_of_heat": 3.3}, {"branch": 3, "at": "q = (1/11, 0, 1/5)", "equivalent_wavevectors": 8, "frequency_cm-1": 28, "speed_km_per_s": 3.5, "lifetime_ps": 51, "percent_of_heat": 3.3}, {"branch": 2, "at": "q = (1/11, 0, 1/5)", "equivalent_wavevectors": 8, "frequency_cm-1": 17, "speed_km_per_s": 2.1, "lifetime_ps": 110, "percent_of_heat": 2.6}, {"branch": 3, "at": "q = (0, 0, 1/5)", "equivalent_wavevectors": 2, "frequency_cm-1": 20, "speed_km_per_s": 3.6, "lifetime_ps": 110, "percent_of_heat": 2.2}, {"branch": 2, "at": "q = (1/11, 1/11, 1/5)", "equivalent_wavevectors": 8, "frequency_cm-1": 16, "speed_km_per_s": 1.7, "lifetime_ps": 160, "percent_of_heat": 2.1}], "heat_capacity_weighted_anharmonic_linewidth_percent_of_frequency": 1.8, "cubic_forces_at_classical_thermal_displacements_percent_of_harmonic": 22, "four_phonon_percent_of_heat_carrying_phonons_scattering": 22, "tunnelling_percent_of_conductivity": 2}, "structure": {"cell": {"a": 6.072, "c": 12.382}, "sites": [["Ag", "2a", 0, 0, 0], ["Cu", "2b", 0, 0, 0.5], ["Al", "4d", 0, 0.5, 0.25], ["Te", "8i", 0.2368, 0.2368, 0.3747]], "relaxed_in": "r²SCAN+rVV10", "starting_structure": "a calculated one from the Alexandria database"}, "ground_state": {"method": "r²SCAN+rVV10", "program": "dft", "energy_above_hull_meV_per_atom": 22, "magnetic_order": "none"}, "notes_on_the_results": {"notes": ["The conductivity would be 30% higher without four-phonon scattering, and 1% lower in the relaxation-time approximation.", "Our own correction for the longest sound waves, which phono3py's mesh samples poorly, gives 13% of the conductivity.", "Tunnelling isn't calculated again for the mean values without four-phonon scattering, with one isotope of each element and in grains, but is held at 0.10 W/(m K).", "By the fitted force constants, the lowest optical mode at Γ is 46 cm⁻¹, moving the atoms mostly perpendicular to c, with 59% of its kinetic energy on Te and 30% on Ag; and the lowest mode of the waves that double the cell, at q = (1/2, 1/2, 0), is 28 cm⁻¹, moving the atoms mostly perpendicular to c, with 50% of its kinetic energy on Te, 38% on Ag and 12% on Cu. Under 40 cm⁻¹ the fit can be off by tens of cm⁻¹, and can hide a weak instability.", "A separate calculation of its harmonic spectrum, by frozen waves, found no imaginary mode at its own wavevectors."]}, "run_times": {"this_property": ["Drawing of randomly displaced supercells: 1 s on 4 vCPUs (AMD EPYC).", "r²SCAN+rVV10 single point, 128 runs: from 9 s (32 atoms, 2×2×2 k-mesh) to 24 s (40 atoms, 12 k-points) on 16 vCPUs (AMD EPYC), summing to 30 min.", "r²SCAN+rVV10 single point, 16 runs (24 atoms, 9 k-points): 20 to 26 s each on 4 vCPUs (AMD EPYC), summing to 5.8 min.", "r²SCAN DFPT permittivity and Born charges with their ground state (8 atoms, 5×5×5 k-mesh, 9×9×9 k-mesh for the density and further k-points of its own for the field's response): 2.3 min on 16 vCPUs (AMD EPYC).", "phono3py and FourPhonon, phonon Boltzmann transport with three-phonon scattering and randomly sampled four-phonon processes, after a fit of force constants to given forces (8 atoms, 1,210 three-phonon q-points): 2.9 min on 16 vCPUs (AMD EPYC).", "Together these used 9.8 vCPU-hours."]}}